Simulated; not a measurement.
{"material": "amorphous SiO₂/largely crystalline HfO₂ with an oxide layer of 50% Ba and 50% V", "family": "dipole layers between amorphous silica and largely crystalline hafnia", "design": {"dopant": "Ba", "codopant": "V", "share": 50}, "added_cations_1e14_per_cm2": {"Ba": 3.63, "V": 3.63}, "method": "Learned potentials made this structure. NEP89 quenched the two films, and PET-MAD relaxed them, and then, with every mass set to 25 u, melted the middle of the stack at 5000 K, held it at 3200 K for 4.5 ps, cooled it to 1400 K in 9 ps and then to 100 K, and relaxed it. r²SCAN at 500 eV (PAW, Γ point, dipole correction) then relaxed it for up to 12 steps, towards 0.12 eV/Å. Atoms tagged 0 stayed where the potentials put them, and those tagged 2 moved as one body. The undoped stacks' and crystalline oxides' values were calculated beforehand in the DFT code, with the same PAW files. A threshold shift is the vacuum step of a blank, which is the same stack with a layer of HfO₂, less this stack's.", "check_against_measurements": "This method missed its check: for six elements, differences between mean shifts were 0.32 V off, where 0.25 was allowed and predicting no change gives 0.44. That supports a large change's direction, and not its size. The other quantities are unchecked. No measured shift was compared for Ba. No measured shift was compared for V.", "limits": "There is no silicon channel, gate metal or fixed charge, and the layer was put at the interface by hand. The potentials have no explicit long-range electrostatics. PET-MAD's energies favour large dipoles more than r²SCAN's do, so it probably exaggerates differences between layers. The slab's free faces can set its gap. The melt's height is fixed by an assumed volume for each oxide, which the added thickness mostly repeats.", "note": "This is one small glass. Its step scatters from glass to glass by 0.6 to 1.2 V, depending on the layer, so only the mean of many is a prediction. A state's shares are as the DFT code divides it among the atoms, and another division would give other shares.", "zero_of_the_shifts": "The blank only adds HfO₂ to HfO₂, which should shift nothing, yet its vacuum step lies 0.26 ± 0.05 V from that of the stack with no layer, for an unknown cause. So the zero of these shifts is unsure by about that much, and those from the blank were mostly more negative than the measured ones.", "threshold_shift_of_all_cells_V": {"mean": -0.621, "standard_error": 0.083, "cells": 127, "mean_from_the_stack_with_no_layer": -0.362}, "r2SCAN": {"vacuum_step_hafnia_less_silica_eV": -0.273, "slab_gap_eV": 2.475, "highest_filled_state_shares": {"O": 0.95, "Si": 0.0, "Hf": 0.05, "Ba": 0.0, "V": 0.0}, "lowest_empty_state_shares": {"O": 0.26, "Si": 0.0, "Hf": 0.02, "Ba": 0.0, "V": 0.72}, "threshold_shift_V": -1.093, "largest_force_left_eV_per_angstrom": 0.068, "dopants": {"Ba": {"effective_coordination_number": 5.81, "oxygen_bond_angstrom": 2.713, "share_of_its_oxygens_on_Si": 0.52, "share_of_its_oxygens_on_Hf": 0.39}, "V": {"effective_coordination_number": 3.63, "oxygen_bond_angstrom": 1.707, "share_of_its_oxygens_on_Si": 0.13, "share_of_its_oxygens_on_Hf": 0.53}}, "Si_O_Si_bridges": 44, "oxygens_on_one_Si": 8, "O_O_bonds": 0}, "structure_from_the_learned_potentials": {"cell_angstrom": [10.5, 10.5, 30.0], "elements": "O O O O O Si Si O Si Si Si Si O O O O O O Si O O O Si O Si Si O Si Si O O O O O O Si O O O O Si O O O O Si Si Si O O O Si Si Si O O O O O O O Si O O O Si O O Si Si O O Hf O O O Hf Hf O O O O Hf O O Hf O O Hf O Hf O O O Hf O O O O O Hf Hf O O O O O O O Hf O O O O O O O Hf Hf Hf Hf O O O O O Hf O O Hf Hf O O Hf Hf O O Hf Hf O Hf Hf O O Ba O Ba O O V O V O O O O O O V O Ba O V O O Ba", "tags": "0001110111010010110000111011001110100011000101001010110000100111100011111221121121211121112222111222211222222112111211222111222222121121121112211111111111111111111111", "positions_angstrom": [[0.65, 7.372, 8.64], [7.923, 1.244, 8.869], [8.606, 9.774, 5.856], [1.343, 2.803, 13.235], [2.432, 0.27, 13.216], [8.201, 6.008, 9.79], [7.054, 9.508, 6.299], [7.071, 5.972, 10.948], [7.934, 3.048, 9.268], [6.077, 4.696, 10.958], [3.577, 5.791, 7.231], [3.17, 9.595, 12.357], [9.646, 9.429, 8.164], [1.666, 3.479, 5.304], [9.09, 7.35, 10.106], [0.365, 2.667, 7.402], [1.957, 5.527, 13.165], [9.943, 7.87, 17.12], [6.63, 6.561, 7.034], [2.725, 1.775, 6.926], [2.504, 6.864, 6.632], [7.392, 6.573, 8.479], [1.084, 1.192, 12.925], [0.944, 1.233, 11.287], [5.189, 3.084, 13.184], [6.426, 0.661, 8.606], [5.688, 0.46, 10.045], [1.712, 6.965, 12.336], [10.016, 9.482, 6.596], [9.395, 3.806, 5.531], [8.818, 4.451, 9.92], [1.284, 1.786, 16.171], [7.212, 0.319, 12.333], [0.58, 0.2, 6.413], [5.967, 2.977, 14.608], [1.262, 1.297, 7.415], [8.175, 3.65, 7.844], [7.003, 2.709, 5.605], [5.017, 1.804, 12.256], [4.638, 5.244, 10.538], [0.353, 3.848, 6.255], [1.536, 0.612, 8.844], [5.041, 6.431, 7.323], [2.633, 9.735, 10.822], [3.737, 4.37, 6.485], [0.649, 3.325, 16.287], [5.783, 1.675, 5.914], [3.136, 2.977, 5.92], [6.518, 3.416, 9.998], [4.432, 2.27, 5.187], [0.241, 7.405, 12.505], [7.929, 3.869, 6.258], [3.049, 5.337, 10.255], [1.317, 0.023, 10.314], [6.676, 9.743, 7.872], [6.801, 7.912, 6.129], [5.627, 1.62, 7.549], [6.175, 0.134, 5.472], [2.348, 6.651, 10.864], [0.434, 5.36, 6.872], [0.163, 8.031, 6.179], [10.094, 8.372, 9.318], [0.118, 9.404, 10.441], [6.118, 4.192, 12.471], [10.278, 0.575, 13.563], [0.928, 6.899, 7.085], [2.892, 5.455, 8.662], [7.207, 5.324, 6.147], [5.769, 0.437, 11.701], [2.292, 3.987, 12.701], [2.418, 4.052, 11.066], [3.745, 3.773, 13.432], [10.321, 7.725, 19.354], [1.486, 0.109, 22.8], [10.23, 8.214, 24.81], [7.067, 7.68, 17.332], [2.56, 4.903, 17.781], [3.233, 1.526, 23.284], [8.524, 1.264, 19.176], [1.079, 6.041, 18.931], [6.734, 0.156, 24.755], [1.164, 1.036, 18.97], [10.231, 6.774, 23.286], [6.633, 2.746, 17.249], [10.25, 9.23, 20.797], [8.556, 10.404, 20.71], [4.982, 7.889, 22.996], [8.52, 3.782, 19.11], [10.149, 2.5, 19.459], [4.432, 4.413, 16.707], [4.982, 9.362, 24.385], [8.493, 5.36, 22.801], [3.232, 0.156, 24.756], [8.479, 7.886, 22.999], [3.496, 8.442, 18.495], [1.504, 8.741, 19.065], [3.179, 1.119, 21.19], [6.728, 8.215, 24.813], [4.982, 2.64, 22.993], [6.734, 5.405, 24.756], [4.982, 4.111, 24.384], [1.627, 10.31, 20.632], [6.75, 6.535, 21.143], [10.235, 5.405, 24.76], [3.232, 5.407, 24.758], [3.233, 8.216, 24.811], [8.493, 0.109, 22.801], [1.485, 5.359, 22.801], [10.234, 0.154, 24.758], [6.802, 2.428, 19.372], [10.249, 1.281, 21.148], [8.483, 2.637, 22.998], [6.827, 9.301, 20.891], [10.257, 6.547, 21.116], [3.396, 9.234, 20.458], [1.482, 7.887, 23.0], [8.531, 9.098, 18.906], [1.498, 5.294, 20.736], [3.231, 6.776, 23.285], [6.73, 6.776, 23.286], [1.483, 9.361, 24.386], [6.407, 4.127, 20.41], [5.15, 1.442, 19.221], [8.469, 6.515, 19.209], [4.987, 0.113, 22.8], [10.234, 2.964, 24.808], [8.483, 9.36, 24.385], [6.731, 2.966, 24.809], [1.485, 2.637, 22.996], [1.485, 4.11, 24.385], [8.437, 5.149, 20.646], [3.235, 2.965, 24.81], [3.139, 6.493, 21.26], [4.981, 0.06, 20.594], [6.732, 1.527, 23.285], [10.396, 3.993, 20.785], [6.856, 1.342, 21.168], [8.486, 4.111, 24.385], [4.83, 5.445, 20.651], [3.039, 2.635, 18.039], [6.716, 7.881, 19.465], [10.234, 1.524, 23.284], [4.984, 5.362, 22.799], [5.0, 6.769, 19.205], [8.325, 1.464, 14.812], [3.086, 6.784, 17.333], [8.852, 8.868, 12.723], [0.572, 3.579, 17.941], [1.747, 4.483, 15.957], [2.296, 1.267, 17.542], [2.806, 8.089, 12.953], [5.206, 2.924, 16.265], [6.64, 6.751, 14.827], [9.704, 3.469, 15.646], [4.927, 8.595, 15.78], [9.604, 0.027, 16.878], [4.777, 9.743, 12.274], [5.339, 9.275, 18.854], [6.499, 8.128, 15.762], [7.837, 9.305, 15.447], [3.876, 6.322, 14.882], [4.254, 1.644, 16.105], [8.832, 9.134, 17.084], [3.17, 4.493, 19.768], [3.055, 10.231, 17.546], [8.249, 5.21, 16.859]]}, "structure_after_r2SCAN": {"cell_angstrom": [10.5, 10.5, 30.0], "elements": "O O O O O Si Si O Si Si Si Si O O O O O O Si O O O Si O Si Si O Si Si O O O O O O Si O O O O Si O O O O Si Si Si O O O Si Si Si O O O O O O O Si O O O Si O O Si Si O O Hf O O O Hf Hf O O O O Hf O O Hf O O Hf O Hf O O O Hf O O O O O Hf Hf O O O O O O O Hf O O O O O O O Hf Hf Hf Hf O O O O O Hf O O Hf Hf O O Hf Hf O O Hf Hf O Hf Hf O O Ba O Ba O O V O V O O O O O O V O Ba O V O O Ba", "tags": "0001110111010010110000111011001110100011000101001010110000100111100011111221121121211121112222111222211222222112111211222111222222121121121112211111111111111111111111", "positions_angstrom": [[0.65, 7.372, 8.64], [7.923, 1.244, 8.869], [8.606, 9.774, 5.856], [1.387, 2.788, 13.252], [2.436, 0.251, 13.216], [8.202, 5.995, 9.793], [7.054, 9.508, 6.299], [7.081, 5.943, 10.956], [7.943, 3.046, 9.272], [6.094, 4.66, 10.999], [3.577, 5.791, 7.231], [3.186, 9.581, 12.361], [9.646, 9.429, 8.164], [1.666, 3.479, 5.304], [9.094, 7.337, 10.104], [0.365, 2.667, 7.402], [2.008, 5.504, 13.195], [9.988, 7.739, 17.358], [6.63, 6.561, 7.034], [2.725, 1.775, 6.926], [2.504, 6.864, 6.632], [7.392, 6.573, 8.479], [1.095, 1.188, 12.948], [0.928, 1.216, 11.306], [5.242, 3.061, 13.264], [6.426, 0.661, 8.606], [5.692, 0.468, 10.047], [1.773, 6.94, 12.362], [10.016, 9.482, 6.596], [9.395, 3.806, 5.531], [8.833, 4.438, 9.912], [1.343, 1.653, 16.378], [7.249, 0.256, 12.308], [0.58, 0.2, 6.413], [5.972, 2.907, 14.704], [1.262, 1.297, 7.415], [8.175, 3.65, 7.844], [7.003, 2.709, 5.605], [5.088, 1.794, 12.302], [4.666, 5.198, 10.53], [0.353, 3.848, 6.255], [1.536, 0.612, 8.844], [5.041, 6.431, 7.323], [2.636, 9.732, 10.826], [3.737, 4.37, 6.485], [0.694, 3.182, 16.494], [5.783, 1.675, 5.914], [3.136, 2.977, 5.92], [6.541, 3.391, 10.026], [4.432, 2.27, 5.187], [0.296, 7.38, 12.508], [7.929, 3.869, 6.258], [3.078, 5.31, 10.261], [1.321, 0.021, 10.323], [6.676, 9.743, 7.872], [6.801, 7.912, 6.129], [5.627, 1.62, 7.549], [6.175, 0.134, 5.472], [2.398, 6.626, 10.886], [0.434, 5.36, 6.872], [0.163, 8.031, 6.179], [10.092, 8.367, 9.324], [0.126, 9.398, 10.439], [6.154, 4.17, 12.518], [10.295, 0.584, 13.614], [0.928, 6.899, 7.085], [2.892, 5.455, 8.662], [7.207, 5.324, 6.147], [5.8, 0.424, 11.708], [2.346, 3.966, 12.724], [2.451, 4.029, 11.084], [3.786, 3.746, 13.473], [10.363, 7.633, 19.597], [1.528, -0.002, 23.052], [10.272, 8.103, 25.062], [7.135, 7.604, 17.575], [2.568, 4.796, 18.026], [3.276, 1.415, 23.536], [8.567, 1.168, 19.407], [1.078, 5.901, 19.154], [6.777, 0.045, 25.007], [1.19, 0.916, 19.22], [10.274, 6.663, 23.539], [6.717, 2.743, 17.441], [10.283, 9.127, 21.037], [8.599, 10.315, 20.956], [5.024, 7.778, 23.248], [8.572, 3.696, 19.386], [10.186, 2.396, 19.717], [4.432, 4.299, 16.879], [5.025, 9.251, 24.637], [8.536, 5.249, 23.053], [3.275, 0.046, 25.008], [8.522, 7.775, 23.251], [3.559, 8.335, 18.76], [1.568, 8.608, 19.332], [3.218, 1.02, 21.425], [6.771, 8.104, 25.065], [5.024, 2.529, 23.245], [6.776, 5.294, 25.008], [5.025, 4.001, 24.636], [1.682, 10.196, 20.892], [6.785, 6.43, 21.39], [10.278, 5.294, 25.012], [3.275, 5.296, 25.01], [3.276, 8.105, 25.063], [8.536, -0.002, 23.053], [1.527, 5.248, 23.053], [10.277, 0.043, 25.01], [6.842, 2.342, 19.589], [10.282, 1.174, 21.397], [8.525, 2.526, 23.25], [6.883, 9.2, 21.15], [10.307, 6.447, 21.359], [3.455, 9.138, 20.712], [1.524, 7.776, 23.252], [8.575, 9.0, 19.13], [1.533, 5.198, 20.988], [3.273, 6.666, 23.538], [6.772, 6.665, 23.539], [1.525, 9.251, 24.638], [6.423, 4.036, 20.621], [5.205, 1.35, 19.436], [8.51, 6.422, 19.472], [5.03, 0.002, 23.052], [10.277, 2.854, 25.06], [8.525, 9.25, 24.638], [6.773, 2.855, 25.061], [1.528, 2.526, 23.248], [1.527, 4.0, 24.637], [8.476, 5.06, 20.903], [3.277, 2.854, 25.062], [3.176, 6.39, 21.503], [5.033, -0.015, 20.831], [6.774, 1.416, 23.537], [10.462, 3.882, 21.037], [6.903, 1.259, 21.397], [8.528, 4.0, 24.637], [4.868, 5.358, 20.899], [3.054, 2.528, 18.254], [6.764, 7.794, 19.725], [10.276, 1.413, 23.536], [5.026, 5.251, 23.051], [5.042, 6.692, 19.455], [8.358, 1.341, 15.03], [3.12, 6.668, 17.593], [8.931, 8.888, 12.795], [0.563, 3.428, 18.141], [1.761, 4.376, 16.181], [2.309, 1.15, 17.797], [2.849, 8.078, 12.966], [5.294, 2.874, 16.427], [6.559, 6.501, 15.151], [9.754, 3.303, 15.828], [4.972, 8.476, 16.006], [9.539, -0.11, 17.055], [4.787, 9.743, 12.267], [5.392, 9.188, 19.108], [6.522, 7.942, 15.984], [7.894, 9.061, 15.586], [3.771, 6.276, 15.122], [4.399, 1.556, 16.359], [8.83, 8.959, 17.297], [3.2, 4.408, 19.992], [3.112, 10.14, 17.8], [8.414, 5.108, 17.118]]}, "run_times": ["melt and quench of 2 cells with the learned potential PET-MAD, 64 runs (166 atoms): 2,913 to 5,235 s each on 4 vCPUs (AMD EPYC, Intel Xeon).", "r²SCAN relaxation, 128 runs (166 atoms): 122 to 1,188 s each on 16 vCPUs (AMD EPYC, Intel Xeon).", "HSE06 single point, 4 runs (166 atoms): 581 to 1,053 s each on 16 vCPUs (AMD EPYC)."]}